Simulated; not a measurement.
{"material": "amorphous Si₀.₅Y₀.₅O₁.₂₇N₀.₃₂ on GaN", "family": "amorphous insulators on GaN and silicon carbide", "design": {"channel": "GaN", "host": "Y", "guest": "Si", "share": 0.5, "nitrogen": 0.2}, "what": "one cell of amorphous Si₀.₅Y₀.₅O₁.₂₇N₀.₃₂", "formula": "Y21N13O54Si21", "method": "Quenched from the melt with the learned potential PET-MAD, which also gave the vibrations, and relaxed with its cell in r²SCAN (our DFT code). The gap with vibrations is from one snapshot, so its difference from the gap at rest is noisy. A gap is at Γ. It passes over one filled level for every 20 anions, and up to as many empty ones that are spread over fewer than ten atoms. The optical permittivity is from r²SCAN in VASP.", "check_against_measurements": {"summary": "Barriers for holes were compared with 18 photoemission values from three groups, mostly of simple oxides on GaN. A change of insulator within one group's values was 0.63 eV off, against 1.03 eV for predicting no change, but among the metal oxides alone it was hardly better than predicting no change. Barriers for electrons failed the same check (1.6 eV off, no better than no change), and oxynitrides, the interface's own dipole and the other properties are unchecked.", "properties": {"barrier for holes": {"bar": "missed, with an error in a change of 0.63 eV, where 0.5 was allowed and predicting no change gives 1.03", "least_change_taken_as_resolved": "0.65 eV"}}, "failed": {"barrier for electrons": "an error in a change of 1.63 eV, against a bar of 0.50 and 1.60 for predicting no change"}}, "known_limit": "Against 12 measured cases on GaN and SiC, ten of this method's conduction edges were within about 0.8 eV, as often high as low. MgO's was about 3 eV too low, and that of an oxide of Al and Ti 1.5 eV too high. So a change in the barrier for electrons between insulators was no better than predicting none.", "caveats": ["By our own rule, a cell is partly crystallised if its cations' strongest Bragg peak is over half a perfect crystal's. Glassy ones have 0.15 to 0.4 of it, and some lie between.", "The hybrid's gaps of these glasses can miss those of real films by about 2 eV either way. Silica's is 9.9 eV against a measured 8.9 (Afanas'ev and Stesmans, 2000), and MgO's barriers on GaN are 2.3 eV for holes and 0.1 for electrons, against a measured 1.2 and 2.8 (Supardan and colleagues, 2019)."], "quench_ps": 14.1, "partly_crystallised": false, "density_g_cm3": 3.875, "optical_permittivity_zz": 3.287, "gap_ev": {"r2scan": 3.541, "hse06": 4.422, "dielectric_dependent_pbe0": 5.597, "dielectric_dependent_pbe0_with_vibrations": 5.591}, "cations": {"Si": {"anions_around": 4.0, "median_bond_angstrom": 1.656}, "Y": {"anions_around": 6.429, "median_bond_angstrom": 2.331}}, "largest_force_left_ev_angstrom": 0.039, "structure_from_learned_potential": {"lattice_angstrom": [[11.462, 0.0, 0.0], [0.0, 11.462, 0.0], [0.0, 0.0, 11.462]], "sites_fractional": [["Y", 0.9411, 0.1007, 0.5467], ["O", 0.4898, 0.1627, 0.2746], ["N", 0.0188, 0.957, 0.8696], ["Y", 0.4811, 0.0281, 0.0926], ["Si", 0.7443, 0.9281, 0.1005], ["Y", 0.2706, 0.2921, 0.9488], ["O", 0.9376, 0.6199, 0.2259], ["Si", 0.4484, 0.1404, 0.6231], ["Si", 0.9245, 0.4811, 0.2418], ["O", 0.0077, 0.1586, 0.7444], ["Si", 0.462, 0.2802, 0.1862], ["N", 0.1363, 0.5668, 0.744], ["Y", 0.1334, 0.7789, 0.6812], ["Si", 0.1959, 0.9499, 0.1826], ["Si", 0.5596, 0.8163, 0.5352], ["Si", 0.5489, 0.7655, 0.2873], ["Y", 0.2856, 0.7198, 0.401], ["Y", 0.5254, 0.582, 0.6313], ["Si", 0.1244, 0.5392, 0.6019], ["O", 0.7254, 0.3249, 0.0332], ["O", 0.5191, 0.5833, 0.8388], ["O", 0.2085, 0.8191, 0.2448], ["O", 0.0109, 0.4266, 0.144], ["Y", 0.2947, 0.9346, 0.8869], ["O", 0.2499, 0.2478, 0.3954], ["O", 0.7884, 0.4492, 0.219], ["Si", 0.5418, 0.2209, 0.8476], ["O", 0.4614, 0.6621, 0.3296], ["O", 0.6346, 0.5953, 0.0437], ["N", 0.4699, 0.1175, 0.7645], ["N", 0.4709, 0.3454, 0.8848], ["O", 0.605, 0.1248, 0.9419], ["O", 0.7866, 0.4949, 0.4686], ["O", 0.1585, 0.6539, 0.5276], ["Y", 0.5065, 0.7178, 0.9985], ["O", 0.8286, 0.0489, 0.4008], ["O", 0.8546, 0.5946, 0.9487], ["N", 0.3035, 0.5206, 0.934], ["O", 0.4145, 0.212, 0.0721], ["Si", 0.2072, 0.6146, 0.8659], ["O", 0.6574, 0.0173, 0.1667], ["O", 0.6856, 0.8367, 0.0097], ["N", 0.8755, 0.2897, 0.5543], ["Y", 0.8241, 0.6304, 0.6219], ["Y", 0.9171, 0.0899, 0.2272], ["O", 0.194, 0.1134, 0.8991], ["N", 0.5441, 0.4398, 0.5006], ["Y", 0.108, 0.6806, 0.157], ["O", 0.8213, 0.8651, 0.1969], ["Si", 0.2281, 0.9993, 0.5698], ["O", 0.5648, 0.8671, 0.3955], ["O", 0.9464, 0.7888, 0.0126], ["Si", 0.2925, 0.3688, 0.6602], ["O", 0.6614, 0.2599, 0.7772], ["O", 0.3644, 0.364, 0.2462], ["Y", 0.6508, 0.0733, 0.3593], ["N", 0.1286, 0.0788, 0.5031], ["O", 0.4995, 0.8269, 0.1706], ["O", 0.7958, 0.9709, 0.7876], ["O", 0.7042, 0.5152, 0.7031], ["N", 0.0599, 0.9634, 0.1278], ["O", 0.6711, 0.6953, 0.2766], ["Si", 0.9153, 0.8982, 0.7666], ["O", 0.362, 0.0476, 0.5605], ["O", 0.8486, 0.0057, 0.0295], ["O", 0.6627, 0.7174, 0.5586], ["O", 0.1959, 0.5788, 0.2788], ["O", 0.5765, 0.9217, 0.6239], ["Si", 0.1646, 0.1376, 0.3752], ["Y", 0.7036, 0.4739, 0.9017], ["Si", 0.7134, 0.3263, 0.1733], ["Y", 0.6901, 0.3411, 0.6037], ["N", 0.5797, 0.3652, 0.2165], ["O", 0.4757, 0.9012, 0.9266], ["Si", 0.0977, 0.0708, 0.8066], ["Y", 0.6204, 0.5183, 0.3417], ["O", 0.046, 0.1903, 0.3176], ["Si", 0.9554, 0.6837, 0.9089], ["O", 0.2966, 0.9596, 0.0816], ["Si", 0.9791, 0.9327, 0.0127], ["O", 0.0849, 0.6318, 0.9569], ["O", 0.2137, 0.3116, 0.7571], ["O", 0.5581, 0.1696, 0.5297], ["Si", 0.0434, 0.3118, 0.0595], ["Y", 0.8067, 0.1944, 0.9172], ["O", 0.2303, 0.8644, 0.5328], ["Si", 0.4199, 0.4796, 0.8538], ["O", 0.2146, 0.4313, 0.557], ["N", 0.2519, 0.7557, 0.8427], ["O", 0.9686, 0.9211, 0.6376], ["O", 0.944, 0.2138, 0.0646], ["O", 0.9771, 0.4256, 0.3614], ["O", 0.3786, 0.473, 0.7093], ["O", 0.4413, 0.7388, 0.5511], ["Y", 0.0127, 0.361, 0.7514], ["O", 0.2256, 0.0444, 0.2845], ["O", 0.0793, 0.3539, 0.9324], ["O", 0.3764, 0.2683, 0.6044], ["Y", 0.4368, 0.2976, 0.4208], ["Y", 0.7832, 0.6868, 0.1186], ["Si", 0.9078, 0.4173, 0.4909], ["N", 0.9293, 0.746, 0.7758], ["O", 0.8544, 0.3574, 0.8413], ["O", 0.1693, 0.2807, 0.1175], ["Y", 0.1785, 0.3838, 0.2798], ["O", 0.7626, 0.2146, 0.2438], ["N", 0.9822, 0.5021, 0.5874], ["O", 0.1894, 0.9928, 0.7141], ["Y", 0.6059, 0.97, 0.8039]]}, "structure_after_r2scan": {"lattice_angstrom": [[11.622, 0.302, -0.276], [0.302, 11.287, -0.27], [-0.276, -0.27, 11.465]], "sites_fractional": [["Y", 0.9454, 0.1002, 0.5497], ["O", 0.5127, 0.1715, 0.2827], ["N", 0.0174, 0.9632, 0.8745], ["Y", 0.4828, 0.0229, 0.0956], ["Si", 0.7519, 0.9474, 0.1004], ["Y", 0.2721, 0.2929, 0.9513], ["O", 0.9342, 0.6334, 0.2352], ["Si", 0.4469, 0.1129, 0.6252], ["Si", 0.9202, 0.4925, 0.24], ["O", 0.0012, 0.1609, 0.75], ["Si", 0.4733, 0.287, 0.1945], ["N", 0.1351, 0.5644, 0.7436], ["Y", 0.125, 0.7759, 0.6799], ["Si", 0.2023, 0.9436, 0.1815], ["Si", 0.5517, 0.7993, 0.5335], ["Si", 0.5417, 0.7647, 0.2864], ["Y", 0.2803, 0.7137, 0.4003], ["Y", 0.5164, 0.5726, 0.6339], ["Si", 0.1236, 0.5337, 0.6001], ["O", 0.7311, 0.3447, 0.0155], ["O", 0.514, 0.5646, 0.8364], ["O", 0.2124, 0.8061, 0.2297], ["O", 0.0067, 0.4393, 0.1407], ["Y", 0.2971, 0.935, 0.8855], ["O", 0.2655, 0.2355, 0.3982], ["O", 0.7841, 0.4749, 0.2071], ["Si", 0.5432, 0.2113, 0.8436], ["O", 0.4553, 0.6651, 0.32], ["O", 0.6281, 0.6202, 0.0304], ["N", 0.4774, 0.0964, 0.7665], ["N", 0.4565, 0.3294, 0.884], ["O", 0.6184, 0.1258, 0.94], ["O", 0.785, 0.4921, 0.4692], ["O", 0.1693, 0.6411, 0.531], ["Y", 0.4668, 0.7021, 0.9962], ["O", 0.83, 0.0663, 0.3983], ["O", 0.8581, 0.6061, 0.9541], ["N", 0.3098, 0.5272, 0.9355], ["O", 0.4159, 0.2117, 0.0831], ["Si", 0.2048, 0.616, 0.8665], ["O", 0.6594, 0.0349, 0.1673], ["O", 0.6981, 0.8621, 0.9987], ["N", 0.8953, 0.2952, 0.5557], ["Y", 0.8141, 0.642, 0.6135], ["Y", 0.9227, 0.1127, 0.2279], ["O", 0.1932, 0.1149, 0.9042], ["N", 0.5556, 0.4258, 0.5101], ["Y", 0.0991, 0.6689, 0.1574], ["O", 0.8165, 0.8764, 0.2035], ["Si", 0.2189, 0.9916, 0.574], ["O", 0.5542, 0.8654, 0.4031], ["O", 0.9506, 0.8008, 0.0179], ["Si", 0.2868, 0.3509, 0.6606], ["O", 0.6497, 0.2593, 0.7708], ["O", 0.3757, 0.3659, 0.2671], ["Y", 0.6519, 0.0491, 0.3643], ["N", 0.1293, 0.0852, 0.5038], ["O", 0.5013, 0.8326, 0.1705], ["O", 0.7976, 0.9912, 0.7906], ["O", 0.704, 0.5387, 0.7053], ["N", 0.0664, 0.9769, 0.1333], ["O", 0.6653, 0.6941, 0.278], ["Si", 0.9122, 0.9061, 0.7698], ["O", 0.3551, 0.0171, 0.5744], ["O", 0.8555, 0.0206, 0.0409], ["O", 0.6427, 0.683, 0.5232], ["O", 0.1924, 0.5723, 0.2843], ["O", 0.5953, 0.8784, 0.644], ["Si", 0.1748, 0.1333, 0.3783], ["Y", 0.708, 0.4943, 0.8971], ["Si", 0.7167, 0.3479, 0.1555], ["Y", 0.7174, 0.3513, 0.6248], ["N", 0.5833, 0.3782, 0.1995], ["O", 0.4736, 0.8879, 0.9322], ["Si", 0.0929, 0.0718, 0.8137], ["Y", 0.6188, 0.5195, 0.3541], ["O", 0.0661, 0.2001, 0.3097], ["Si", 0.9523, 0.693, 0.9122], ["O", 0.2983, 0.9551, 0.0824], ["Si", 0.9844, 0.9432, 0.0177], ["O", 0.0859, 0.6371, 0.9542], ["O", 0.2116, 0.3026, 0.757], ["O", 0.5445, 0.125, 0.5265], ["Si", 0.0455, 0.3229, 0.0525], ["Y", 0.809, 0.1974, 0.9031], ["O", 0.207, 0.8558, 0.5306], ["Si", 0.4152, 0.4668, 0.8495], ["O", 0.2019, 0.4107, 0.5572], ["N", 0.2494, 0.7556, 0.8456], ["O", 0.9611, 0.9189, 0.6403], ["O", 0.9538, 0.2225, 0.0464], ["O", 0.9711, 0.427, 0.3562], ["O", 0.37, 0.4605, 0.7051], ["O", 0.4307, 0.7359, 0.549], ["Y", 0.0122, 0.3657, 0.7437], ["O", 0.2374, 0.0269, 0.297], ["O", 0.0769, 0.3674, 0.9286], ["O", 0.3758, 0.2472, 0.6097], ["Y", 0.4457, 0.2826, 0.4354], ["Y", 0.7726, 0.7, 0.1248], ["Si", 0.9114, 0.4198, 0.486], ["N", 0.9215, 0.7522, 0.7792], ["O", 0.8417, 0.3602, 0.8073], ["O", 0.1727, 0.2923, 0.1141], ["Y", 0.1852, 0.3759, 0.2888], ["O", 0.7872, 0.2445, 0.2216], ["N", 0.9799, 0.5156, 0.5815], ["O", 0.1785, 0.9893, 0.716], ["Y", 0.6162, 0.9498, 0.8248]]}, "run_times": ["r²SCAN and HSE06 on the channel's crystal in our DFT code (4 atoms): 11 s on 16 vCPUs (Intel Xeon).", "melt, quench and vibrations of the glass with PET-MAD, 6 runs (109 atoms): 2,587 to 2,685 s each on 4 vCPUs (AMD EPYC).", "r²SCAN relaxation of the glass in our DFT code, 6 runs (109 atoms): 189 to 656 s each on 16 vCPUs (AMD EPYC, Intel Xeon).", "levels of the glass in our DFT code, once with HSE06 and twice with dielectric-dependent PBE0, 6 runs (109 atoms): 185 to 458 s each on 16 vCPUs (AMD EPYC, Intel Xeon).", "melt and quench of the insulator on the channel with PET-MAD, 10 runs (290 atoms): 515 to 1,309 s each on 16 vCPUs (AMD EPYC, Intel Xeon).", "r²SCAN relaxation of the stack in our DFT code, 10 runs (380 atoms): 446 to 1,034 s each on 16 vCPUs (Intel Xeon)."]}